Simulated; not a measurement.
{"formula": "WNi2RhPt", "space_group": "P2_1/m", "property": "plasma frequency and Fermi velocity", "method": {"name": "r²SCAN", "program": "The DFT code and BoltzTraP2 26.3.1", "known_error": "In our tests on 28 metals, its plasma frequencies missed the measured ones by 13% in the median and were mostly too high, most of all in the magnets Fe and FeSn, at 1.7 and 2.6 times the measured."}, "notes": ["BoltzTraP2 interpolated the bands from 8730 irreducible k-points. The sums over the Fermi surface are at 300 K, without spin–orbit coupling. The plasma frequency is Drude's, unscreened. All electrons are taken to have one mean free path λ, which isn't calculated. Correlations that make electrons heavier are left out."], "structure": {"cell": {"a": 4.586, "b": 4.294, "c": 7.024, "beta": 108.41}, "sites": [["W", "2e", 0.0637, 0.25, 0.3156], ["Ni", "2e", 0.261, 0.25, 0.6823], ["Ni", "2e", 0.6666, 0.25, 0.5021], ["Rh", "2e", 0.4886, 0.25, 0.1202], ["Pt", "2e", 0.8668, 0.25, 0.8875]], "relaxed_in": "r²SCAN", "starting_structure": "a calculated one from the Alexandria database"}, "values": {"plasma_frequency_eV": 2.46, "rms_fermi_velocity_1e5_m_per_s": 2.09, "resistivity_times_mean_free_path_1e-16_ohm_m2": 18.6, "lowest_plasma_frequency_eV": 1.87, "highest_plasma_frequency_eV": 2.93, "resistivity_times_mean_free_path_along_best_axis_1e-16_ohm_m2": 13.8, "resistivity_times_mean_free_path_along_worst_axis_1e-16_ohm_m2": 29.3}, "ground_state": {"method": "r²SCAN", "program": "dft", "energy_above_hull_meV_per_atom": 68, "magnetic_order": "none"}, "notes_on_the_results": {"notes": ["The plasma frequency is 2.93 eV along b, 2.47 at 17° from c and 1.87 at 17° from the normal to the bc plane, with a root mean square of 2.46. On their own k-mesh, these sums have 0.69 states per eV and atom at the Fermi level.", "The resistivity times λ is 13.8 × 10⁻¹⁶ Ω m² along b, 18.3 at 12° from c and 29.3 at 12° from the normal to the bc plane, with a harmonic mean of 18.6."]}, "run_times": {"this_property": ["r²SCAN single point with band energies, 20 runs (10 atoms, 324 k-points): from 9 s (bands at 176 k-points) to 46 s (bands at 970 k-points) on 16 vCPUs, summing to 7.8 min.", "BoltzTraP2, band interpolation and Boltzmann transport, 4 runs (10 atoms, 8 bands): from 3 s (176 irreducible k-points) to 43 s (3,102 irreducible k-points) on 4 vCPUs (Intel Xeon), summing to 56 s.", "BoltzTraP2, band interpolation and Boltzmann transport (10 atoms, 8 bands, 8,730 irreducible k-points): 4.1 min on 32 vCPUs (AMD EPYC).", "Together these used 4.3 vCPU-hours."]}}